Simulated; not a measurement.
{"formula": "Cs3SbCl7", "space_group": "P4/mbm", "property": "electric field gradients and quadrupole couplings", "method": {"name": "r²SCAN+rVV10", "program": "dft", "known_error": "In our tests on 74 crystals, none a known magnet or with a U, 83 quadrupole couplings lay typically 10% from the measured ones, but small ones can be far off, and in four salts with nearly degenerate d orbitals Fe's Mössbauer splittings were mostly 1.6 to 3 times too large."}, "notes": ["The gradients are for atoms at rest. Vzz is the tensor's principal value of largest size. A coupling is the size of eQVzz/h, for the isotope's tabulated quadrupole moment Q (Stone, IAEA, INDC(NDS)-0833, 2021). A site's number counts its element's sites in the structure's order.", "Spin–orbit coupling is left out, which can move the gradients at and beside Sb. In our tests it moved some heavy elements' by next to nothing, and Bi's in Bi₂Se₃ by over half.", "The gradients are those of the magnetic state, whose order, uneven filling of the orbitals or slight distortion can give a site a gradient or an asymmetry that the structure's symmetry forbids. Where it makes a site's atoms differ, the largest is given. An NQR line leaves out the hyperfine field of that order, which would split it.", "The remaining notes are on the crystal's structure and ground state.", "r²SCAN+rVV10 can choose the wrong magnetic order, or give one to a crystal that really has none."], "caution": "The crystal's structure or ground state is in some doubt; see the notes after the results.", "structure": {"cell": {"a": 10.089, "c": 7.3}, "sites": [["Cs", "2a", 0, 0, 0], ["Cs", "4h", 0.1764, 0.6764, 0.5], ["Sb", "2d", 0, 0.5, 0], ["Cl", "2b", 0, 0, 0.5], ["Cl", "4g", 0.1753, 0.6753, 0], ["Cl", "8k", 0.3776, 0.8776, 0.2479]], "relaxed_in": "r²SCAN+rVV10", "starting_structure": "a calculated one from the Alexandria database"}, "values": {"sites": {"Cs1": {"Vzz_1e21_V_per_m2": -4.7, "asymmetry": 0.0, "isotope": "133Cs", "quadrupole_coupling_size_MHz": 0.39, "highest_NQR_line_MHz": 0.084}, "Cs2": {"Vzz_1e21_V_per_m2": 1.58, "asymmetry": 0.24, "isotope": "133Cs", "quadrupole_coupling_size_MHz": 0.131, "highest_NQR_line_MHz": 0.028}, "Sb": {"Vzz_1e21_V_per_m2": -2.66, "asymmetry": 0.38, "isotope": "121Sb", "quadrupole_coupling_size_MHz": 34.9, "highest_NQR_line_MHz": 10.2}, "Cl1": {"Vzz_1e21_V_per_m2": 0.34, "asymmetry": 0.0, "Vzz_axis": "along c (towards a neighbouring Cs)", "isotope": "35Cl", "quadrupole_coupling_size_MHz": 0.67, "highest_NQR_line_MHz": 0.335}, "Cl2": {"Vzz_1e21_V_per_m2": 16.6, "asymmetry": 0.06, "Vzz_axis": "at right angles to c (towards a neighbouring Sb)", "isotope": "35Cl", "quadrupole_coupling_size_MHz": 32.8, "highest_NQR_line_MHz": 16.4}, "Cl3": {"Vzz_1e21_V_per_m2": 16.9, "asymmetry": 0.06, "Vzz_axis": "towards a neighbouring Sb", "isotope": "35Cl", "quadrupole_coupling_size_MHz": 33.4, "highest_NQR_line_MHz": 16.7}}}, "ground_state": {"method": "r²SCAN+rVV10", "program": "dft", "energy_above_hull_meV_per_atom": 45, "magnetic_order": "antiferromagnetic"}, "notes_on_the_results": {"notes": ["By Löwdin's projections, Cl1's p orbital along the axis of Vzz holds 1.85 electrons, and the two across it 1.86 each on average; Cl2's p orbital along the axis of Vzz holds 1.59 electrons, and the two across it 1.89 each on average; Cl3's p orbital along the axis of Vzz holds 1.59 electrons, and the two across it 1.90 each on average. These counts move charge from anions to cations, so they compare only between sites with like neighbours, and to about 0.03 electron. In our tests such counts followed large changes of a gradient, but not always those of about 10%.", "The remaining notes are on the crystal's structure and ground state.", "In r²SCAN+rVV10, a gap as narrow as this crystal's is often half the real one, or less.", "By the formula's charges, its Sb has a partly filled s shell, so in the real crystal those ions may split into two valences, and have no moments. In our tests the lowest forms of BaBiO₃, SrBiO₃ and BiO₂ had two Bi sites and no moments."]}, "run_times": {"this_property": ["r²SCAN+rVV10 single point with electric field gradients (44 atoms, 36 k-points, spin-polarised): 2.0 min on 16 vCPUs (Intel Xeon).", "r²SCAN+rVV10 single point (44 atoms, 36 k-points, spin-polarised): 2.7 min on 16 vCPUs (Intel Xeon).", "Together these used 75 vCPU-minutes."]}}